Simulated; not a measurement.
{"property": "migration barrier, by several methods", "host": "GaN", "host_structure": "wurtzite", "defect": "interstitial In", "charge": 1, "unpaired_electrons": 0, "definition": "The highest point of the lowest path that was found on which the guest can travel without end in at least one direction, counted from the defect's lowest form (a form is a relaxed local minimum), at a fixed charge and spin. As for diffusion in equilibrium, the path needn't pass through that form, though a guest that starts there has to get out of it first. The guest may take a host atom's site while that atom stays beside it (within 3.3 Å for the lowest form, unless the path has a lower one, and about 4.7 Å on the way, or 0.3 Å more in the larger cell). It leaves out the energy to form the defect, and any trapping at others. That path is r²SCAN's, for travel within the (0 0 1) plane. A rough first look in r²SCAN tried the charges +3 and +1. This one was taken as the lowest of those over part of the gap. It needn't be the stable one at a given Fermi level.", "in_every_method": "The structures are r²SCAN's, in fixed supercells on the host's r²SCAN lattice, and the other methods' values are at those. A method shares the doubts of those that it builds on. There is no zero-point, thermal or spin–orbit term, and the two functionals have no added dispersion term. The values are for supercells with no spin polarisation, and a state with opposite moments on two parts of the defect can be lower. A charged cell has a uniform background, and no correction, which would nearly cancel in a barrier.", "check_against_measurements": "Only the two functionals were set against measurements of anything like this defect. The search can miss a lower form or path, which no later method would mend, and a measured barrier can include trapping or be along a harder direction.", "methods": [{"method": "r²SCAN", "program": "dft", "how": "Plane-wave PAW DFT, on the host's r²SCAN lattice, with the supercell fixed and all atoms free. Forms were relaxed from many starts and joined by climbing-image elastic bands, in r²SCAN at 420 eV, in 96 sites with one mean-value k-point. The search then went on from its low forms and hops in 300 sites with one mean-value k-point. In all it took 187 relaxations and 162 bands in r²SCAN. r²SCAN's barrier is from single points on the deciding structures, at 520 eV with 2×2×2 k-points. Those runs were made earlier, and aren't among the times below.", "known_error": "It missed 10 loosely measured barriers of interstitials, most in nitrides, by 0.43 eV on average (at worst 1.15 too low).", "doubts": ["Some of these results are doubtful; see the notes after them."], "barrier_eV": 1.53, "notes_on_the_results": {"doubts": ["In r²SCAN a form with the displaced host atom further from the guest, or the host further rearranged, lies up to 0.2 eV below the lowest compact form. It isn't the zero here, so the barrier may be too low by that much, or the defect may break up before it travels."]}}, {"method": "HSE06", "program": "dft", "how": "r²SCAN's value, plus the change from r²SCAN to HSE06 in self-consistent single points, in 96 sites at 520 eV with one mean-value k-point.", "known_error": "With its own structures it did about as well as r²SCAN on those.", "barrier_eV": 1.52}, {"method": "RPA+ on r²SCAN's orbitals", "program": "dft", "how": "r²SCAN's value, plus the change from r²SCAN to exact exchange with random-phase correlation and a local short-range correction, evaluated once on r²SCAN's orbitals. That is for the whole cell of 96 sites at 500 eV, without the cores' correlation, at the one k-point (½, ½, 0).", "known_error": "It wasn't checked on this sort of defect, and was no nearer than r²SCAN to other guests' measured barriers. Another k-point moved its change by up to 0.24 eV in a test with a small gap, and by 0.03 or less in four others.", "barrier_eV": 1.52, "each_run_with_its_scf": ["32.4 minutes on 32 vCPUs, with 27 GiB", "32.6 minutes on 32 vCPUs, with 27 GiB"]}, {"method": "RPA+ on HSE06's orbitals", "program": "dft", "how": "HSE06's value, plus the change from HSE06 to exact exchange with random-phase correlation and a local short-range correction, evaluated once on HSE06's orbitals. That is for the whole cell of 96 sites at 500 eV, without the cores' correlation, at the one k-point (½, ½, 0).", "known_error": "It wasn't checked on this sort of defect, and was no nearer than r²SCAN to other guests' measured barriers. Other k-points moved its change by up to 0.05 eV in five hops in Si and Ge.", "barrier_eV": 1.54, "each_run_with_its_scf": ["36.4 minutes on 32 vCPUs, with 35 GiB", "43.3 minutes on 32 vCPUs, with 35 GiB"]}, {"method": "CCSD(T) embedded in RPA+", "program": "dft", "how": "The value in RPA+ on HSE06's orbitals, plus the change when coupled cluster with singles, doubles and perturbative triples replaces it for a region around the defect, in the same cell and at the same k-point. It keeps about 8 to 11 virtual natural orbitals for each occupied one, with an MP2 correction for more. The rest of the crystal stays in RPA+.", "known_error": "It wasn't checked on this sort of defect, and was no nearer than r²SCAN to other guests' measured barriers. A larger region or more virtual orbitals moved it by up to 0.03 eV in five simple closed-shell hops.", "why_null": "It wasn't run, since a region of whole shells, with all the nearest neighbours of the atoms that change, would have over about 48 occupied orbitals, the limit that was set for these machines' memory.", "barrier_eV": null}], "structures": {"about": "r²SCAN's places in the smaller cell, in Å, of the atoms near the change, at the minimum and then at the saddle, where like atoms are paired by nearness. The saddle needn't lie beside the minimum, so the arrows needn't show a single hop, and an atom's periodic image may be nearer to the guest than the place that is shown.", "unit_cell_ang": [[3.183, 0.0, 0.0], [-1.591, 2.757, 0.0], [0.0, 0.0, 5.183]], "supercell_ang": [[0.0, 0.0, -10.367], [9.549, -5.513, 0.0], [-9.549, -5.513, 0.0]], "atoms": ["In 0.00 0.00 0.00 → -1.14 -0.72 -1.30", "N 3.18 -0.09 2.81 → 3.23 -0.06 2.06", "Ga 2.01 -0.77 1.48 → 0.24 0.07 0.61", "N 0.10 -0.05 2.25 → 0.09 -0.01 2.47", "Ga 4.82 0.88 2.80 → 4.81 0.86 2.72", "Ga 1.57 1.08 3.03 → 1.76 0.96 2.78", "N 1.66 1.07 -0.78 → 1.62 0.87 -0.48", "Ga 3.38 -2.06 3.02 → 3.23 -1.88 2.73", "Ga 3.16 -0.07 -0.38 → 3.24 -0.05 0.12", "N 0.00 -2.05 -0.56 → 0.03 -1.83 0.08", "N -1.75 0.96 -0.56 → -1.52 0.84 0.08", "N 1.67 -2.73 2.10 → 1.67 -2.84 2.16", "N -3.17 -1.90 -0.49 → -3.13 -1.87 -0.49", "Ga 3.23 -0.05 5.25 → 3.24 -0.05 5.35", "Ga -1.62 0.89 -2.50 → -1.58 0.87 -3.13", "Ga 0.00 -1.93 -2.49 → 0.02 -1.90 -3.13", "Ga 1.64 -2.87 0.01 → 1.64 -2.81 0.19", "N -0.02 -0.07 -3.07 → 0.17 0.04 -3.46", "Ga -3.16 -1.89 -2.44 → -3.21 -1.91 -2.55", "Ga -0.04 -1.94 2.82 → 0.04 -1.96 2.72", "Ga -3.21 -0.06 0.13 → -3.26 -0.02 0.31", "Ga -1.59 -2.85 0.13 → -1.59 -2.91 0.31", "N 4.86 0.91 4.75 → 4.81 0.86 4.68", "N 3.25 -2.01 -0.70 → 3.20 -1.89 -0.50", "N 3.24 -1.99 4.88 → 3.22 -1.86 4.68", "N 1.56 0.94 4.90 → 1.75 0.95 4.67", "Ga -1.58 0.88 2.76 → -1.62 0.92 2.72", "N -1.60 -2.83 -3.10 → -1.65 -2.90 -3.24", "N -3.18 -0.07 -3.11 → -3.28 -0.07 -3.25", "Ga 1.63 2.75 0.10 → 1.63 2.73 0.12", "N 6.37 -0.05 2.09 → 6.38 -0.06 2.07", "N 4.79 2.69 2.09 → 4.77 2.69 2.07", "N 4.80 0.87 -0.55 → 4.81 0.87 -0.51", "N 4.84 -2.83 2.08 → 4.80 -2.80 2.07", "Ga -1.60 2.75 0.13 → -1.56 2.73 0.19", "N 1.62 2.73 2.09 → 1.62 2.73 2.06", "Ga 1.60 0.94 -2.67 → 1.61 0.87 -2.49"]}, "run_times": ["r²SCAN single point, in the DFT code, 2 runs (97 atoms): 10 s each on 16 vCPUs (AMD EPYC).", "HSE06 single point, in the DFT code, 2 runs (97 atoms): 60 to 61 s each on 16 vCPUs (AMD EPYC).", "RPA+ single point on r²SCAN's orbitals, in the DFT code, 2 runs (97 atoms): 1,943 to 1,957 s each on 32 vCPUs (AMD EPYC).", "RPA+ single point on HSE06's orbitals, in the DFT code, 2 runs (97 atoms): 2,186 to 2,599 s each on 32 vCPUs (AMD EPYC)."]}